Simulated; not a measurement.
{"series": "Permittivity and gap: rutile TiO₂ with n times 1 Ga for Ti and 1 Ta for Ti, in the lowest arrangement found, stress-free", "what_changes": "the share", "about": "These values are gathered from the members' own records, and the series may have further members that aren't given here. A pair of members is compared in the methods that have both. The methods disagree on it if two put it in opposite orders, each by more than any stated margin, and it's otherwise too close to tell if one is within that margin. Signs are counted likewise. A percentage is null where the mean size is within the margin. Agreement between methods doesn't show that they're right.", "quantities": [{"quantity": "1000 over the mean static permittivity", "methods_and_checks": [{"for": ["n = 0"], "about": "DFT in VASP at 0 K, in small ordered cells, from structures that the learned potential PET-MAD proposed. Each functional has its own relaxations. A ferroelectric cell's permittivity is that of one frozen domain. So a dopant or strain that makes it more polar can lower it here, and yet raise it at room temperature, by bringing the Curie point nearer. No such permittivity has a check against measurements. Of the checks against measurements that bear on such cells, r²SCAN+rVV10 passed 1 and missed 2, as the members' records say. Undoped rutile TiO₂ is much too soft here. Its permittivity in r²SCAN+rVV10 is about 270 along a and 440 along c, against a measured 90 and 167 at room temperature, and 115 and 251 at 4 K (Samara and Peercy). So it probably turns polar too readily with strain or dopants. In PBEsol even the stress-free crystal distorts, by its vibration at (½, ½, ¼), which the real one doesn't."}, {"for": ["n = 1 in 16 formula units, Ti₁₄GaTaO₃₂", "n = 1 in 8 formula units, Ti₆GaTaO₁₆", "n = 2 in 8 formula units, Ti₄Ga₂Ta₂O₁₆", "n = 4 in 8 formula units, Ga₄Ta₄O₁₆"], "about": "DFT in VASP at 0 K, in small ordered cells, from structures that the learned potential PET-MAD proposed. Each functional has its own relaxations. A ferroelectric cell's permittivity is that of one frozen domain. So a dopant or strain that makes it more polar can lower it here, and yet raise it at room temperature, by bringing the Curie point nearer. No such permittivity has a check against measurements. Of the checks against measurements that bear on such cells, r²SCAN+rVV10 passed 1 and missed 3, as the members' records say. It missed the check of changes with doping and alloying. A doped cell is one arrangement in one shape of cell, either of which can decide the sign of a change. Undoped rutile TiO₂ is much too soft here. Its permittivity in r²SCAN+rVV10 is about 270 along a and 440 along c, against a measured 90 and 167 at room temperature, and 115 and 251 at 4 K (Samara and Peercy). So it probably turns polar too readily with strain or dopants. In PBEsol even the stress-free crystal distorts, by its vibration at (½, ½, ¼), which the real one doesn't."}], "members": [{"member": "n = 0", "note": "Its own record lists a doubt.", "r²SCAN+rVV10": 3.1, "PBEsol": 2.1, "LDA": 4.1}, {"member": "n = 1 in 16 formula units, Ti₁₄GaTaO₃₂", "note": "In PBEsol a direction is too flat to resolve, so the value may be as low as 0. Its own record lists a doubt.", "r²SCAN+rVV10": 3.3, "PBEsol": 0.3, "LDA": 4.7}, {"member": "n = 1 in 8 formula units, Ti₆GaTaO₁₆", "note": "As the cell repeats, its added Ga and Ta atoms form endless rows of sites under 4.7 Å apart. By formal charges, its ions' shifts give a polarisation in µC/cm² of 6 in r²SCAN+rVV10, 6.6 in PBEsol and 5.9 in the LDA. Its own record lists a doubt.", "r²SCAN+rVV10": 7.7, "PBEsol": 6.5, "LDA": 8.3}, {"member": "n = 2 in 8 formula units, Ti₄Ga₂Ta₂O₁₆", "note": "As the cell repeats, its added Ta and Ga atoms form an endless network of sites under 4.7 Å apart. By formal charges, its ions' shifts give a polarisation in µC/cm² of 4.8 in r²SCAN+rVV10, 5.4 in PBEsol and 4.8 in the LDA. Its own record lists a doubt.", "r²SCAN+rVV10": 7.5, "PBEsol": 5.7, "LDA": 9.4}, {"member": "n = 4 in 8 formula units, Ga₄Ta₄O₁₆", "note": "As the cell repeats, its added Ga and Ta atoms form an endless network of sites under 4.7 Å apart.", "r²SCAN+rVV10": 33.4, "PBEsol": 30.8, "LDA": 32.8}], "agreement": {"margin": 0.5, "all methods": {"on_each_member's_sign": {"agree": 4, "disagree": 0, "too_close_to_tell": 1}, "on_each_pair's_order": {"agree": 8, "disagree": 2}}, "PBEsol against r²SCAN+rVV10": {"on_each_member's_sign": {"agree": 4, "disagree": 0, "too_close_to_tell": 1}, "on_each_pair's_order": {"agree": 8, "disagree": 0, "too_close_to_tell": 2}, "mean_difference": -1.92, "mean_absolute_difference_as_percent_of_the_mean_size": 17.5, "mean_absolute_difference_in_changes_between_members_as_percent_of_their_mean_size": 8.3}, "LDA against r²SCAN+rVV10": {"on_each_member's_sign": {"agree": 5, "disagree": 0}, "on_each_pair's_order": {"agree": 8, "disagree": 0, "too_close_to_tell": 2}, "mean_difference": 0.86, "mean_absolute_difference_as_percent_of_the_mean_size": 10.0, "mean_absolute_difference_in_changes_between_members_as_percent_of_their_mean_size": 8.9}}}, {"quantity": "the permittivity between fields of ±1 MV/cm along the most polarisable axis", "methods_and_checks": [{"for": ["n = 0"], "about": "DFT in VASP at 0 K, in small ordered cells, from structures that the learned potential PET-MAD proposed. Each functional has its own relaxations. Of the checks against measurements that bear on such cells, r²SCAN+rVV10 passed none and missed 1, as the members' records say."}, {"for": ["n = 1 in 16 formula units, Ti₁₄GaTaO₃₂", "n = 1 in 8 formula units, Ti₆GaTaO₁₆", "n = 2 in 8 formula units, Ti₄Ga₂Ta₂O₁₆", "n = 4 in 8 formula units, Ga₄Ta₄O₁₆"], "about": "DFT in VASP at 0 K, in small ordered cells, from structures that the learned potential PET-MAD proposed. Each functional has its own relaxations. Of the checks against measurements that bear on such cells, r²SCAN+rVV10 passed none and missed 1, as the members' records say. A doped cell is one arrangement in one shape of cell, either of which can decide the sign of a change."}], "members": [{"member": "n = 0", "note": "Its own record lists a doubt.", "r²SCAN+rVV10": 304.0, "PBEsol": 415.0, "LDA": 272.0}, {"member": "n = 1 in 16 formula units, Ti₁₄GaTaO₃₂", "note": "Its own record lists a doubt.", "r²SCAN+rVV10": 188.0, "PBEsol": 230.0, "LDA": 158.0}, {"member": "n = 1 in 8 formula units, Ti₆GaTaO₁₆", "note": "As the cell repeats, its added Ga and Ta atoms form endless rows of sites under 4.7 Å apart. The field switches it in r²SCAN+rVV10 and the LDA. Its own record lists a doubt.", "r²SCAN+rVV10": 178.0, "PBEsol": 154.0, "LDA": 161.0}, {"member": "n = 2 in 8 formula units, Ti₄Ga₂Ta₂O₁₆", "note": "As the cell repeats, its added Ta and Ga atoms form an endless network of sites under 4.7 Å apart. The field switches it in PBEsol. Its own record lists a doubt.", "r²SCAN+rVV10": 116.0, "PBEsol": 142.0, "LDA": 106.0}, {"member": "n = 4 in 8 formula units, Ga₄Ta₄O₁₆", "note": "As the cell repeats, its added Ga and Ta atoms form an endless network of sites under 4.7 Å apart.", "r²SCAN+rVV10": 34.2, "PBEsol": 36.2, "LDA": 33.9}], "agreement": {"margin": 8.2, "all methods": {"on_each_member's_sign": {"agree": 5, "disagree": 0}, "on_each_pair's_order": {"agree": 9, "disagree": 0, "too_close_to_tell": 1}}, "PBEsol against r²SCAN+rVV10": {"on_each_member's_sign": {"agree": 5, "disagree": 0}, "on_each_pair's_order": {"agree": 10, "disagree": 0}, "mean_difference": 31.4, "mean_absolute_difference_as_percent_of_the_mean_size": 25.0, "mean_absolute_difference_in_changes_between_members_as_percent_of_their_mean_size": 50.7}, "LDA against r²SCAN+rVV10": {"on_each_member's_sign": {"agree": 5, "disagree": 0}, "on_each_pair's_order": {"agree": 9, "disagree": 0, "too_close_to_tell": 1}, "mean_difference": -17.9, "mean_absolute_difference_as_percent_of_the_mean_size": 10.9, "mean_absolute_difference_in_changes_between_members_as_percent_of_their_mean_size": 13.6}}}, {"quantity": "the gap, in eV", "methods_and_checks": [{"for": ["n = 0"], "about": "DFT in VASP at 0 K, in small ordered cells, from structures that the learned potential PET-MAD proposed. Each functional has its own relaxations, but for the hybrids and any G₀W₀, which are on the r²SCAN+rVV10 structures. Of the checks against measurements that bear on such cells, HSE06 passed 1 and missed none, as the members' records say."}, {"for": ["n = 1 in 16 formula units, Ti₁₄GaTaO₃₂", "n = 1 in 8 formula units, Ti₆GaTaO₁₆", "n = 2 in 8 formula units, Ti₄Ga₂Ta₂O₁₆", "n = 4 in 8 formula units, Ga₄Ta₄O₁₆"], "about": "DFT in VASP at 0 K, in small ordered cells, from structures that the learned potential PET-MAD proposed. Each functional has its own relaxations, but for the hybrids and any G₀W₀, which are on the r²SCAN+rVV10 structures. Of the checks against measurements that bear on such cells, HSE06 passed 1 and missed none, as the members' records say. A doped cell is one arrangement in one shape of cell, either of which can decide the sign of a change."}], "members": [{"member": "n = 0", "note": "Its own record lists a doubt.", "r²SCAN+rVV10": 2.21, "PBEsol": 1.87, "LDA": 1.84, "HSE06": 3.4, "dielectric-dependent hybrid": 3.0, "G₀W₀": 3.56}, {"member": "n = 1 in 16 formula units, Ti₁₄GaTaO₃₂", "note": "Its own record lists a doubt.", "r²SCAN+rVV10": 2.24, "PBEsol": 1.88, "LDA": 1.87, "HSE06": 3.44, "dielectric-dependent hybrid": 3.1}, {"member": "n = 1 in 8 formula units, Ti₆GaTaO₁₆", "note": "As the cell repeats, its added Ga and Ta atoms form endless rows of sites under 4.7 Å apart. Its own record lists a doubt.", "r²SCAN+rVV10": 2.37, "PBEsol": 2.0, "LDA": 1.95, "HSE06": 3.6, "dielectric-dependent hybrid": 3.34}, {"member": "n = 2 in 8 formula units, Ti₄Ga₂Ta₂O₁₆", "note": "As the cell repeats, its added Ta and Ga atoms form an endless network of sites under 4.7 Å apart. Its own record lists a doubt.", "r²SCAN+rVV10": 2.48, "PBEsol": 2.05, "LDA": 2.03, "HSE06": 3.71, "dielectric-dependent hybrid": 3.59}, {"member": "n = 4 in 8 formula units, Ga₄Ta₄O₁₆", "note": "As the cell repeats, its added Ga and Ta atoms form an endless network of sites under 4.7 Å apart.", "r²SCAN+rVV10": 2.91, "PBEsol": 2.33, "LDA": 2.3, "HSE06": 4.04, "dielectric-dependent hybrid": 4.24}], "agreement": {"margin": 0.02, "all methods": {"on_each_member's_sign": {"agree": 5, "disagree": 0}, "on_each_pair's_order": {"agree": 9, "disagree": 0, "too_close_to_tell": 1}}, "PBEsol against r²SCAN+rVV10": {"on_each_member's_sign": {"agree": 5, "disagree": 0}, "on_each_pair's_order": {"agree": 9, "disagree": 0, "too_close_to_tell": 1}, "mean_difference": -0.416, "mean_absolute_difference_as_percent_of_the_mean_size": 17.0, "mean_absolute_difference_in_changes_between_members_as_percent_of_their_mean_size": 33.5}, "LDA against r²SCAN+rVV10": {"on_each_member's_sign": {"agree": 5, "disagree": 0}, "on_each_pair's_order": {"agree": 10, "disagree": 0}, "mean_difference": -0.444, "mean_absolute_difference_as_percent_of_the_mean_size": 18.2, "mean_absolute_difference_in_changes_between_members_as_percent_of_their_mean_size": 34.1}, "HSE06 against r²SCAN+rVV10": {"on_each_member's_sign": {"agree": 5, "disagree": 0}, "on_each_pair's_order": {"agree": 10, "disagree": 0}, "mean_difference": 1.2, "mean_absolute_difference_as_percent_of_the_mean_size": 49.0, "mean_absolute_difference_in_changes_between_members_as_percent_of_their_mean_size": 14.6}, "dielectric-dependent hybrid against r²SCAN+rVV10": {"on_each_member's_sign": {"agree": 5, "disagree": 0}, "on_each_pair's_order": {"agree": 10, "disagree": 0}, "mean_difference": 1.01, "mean_absolute_difference_as_percent_of_the_mean_size": 41.4, "mean_absolute_difference_in_changes_between_members_as_percent_of_their_mean_size": 81.1}}}]}